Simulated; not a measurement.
{"formula": "PdTe", "space_group": "P6_3/mmc", "property": "band gap", "method": {"name": "HSE06, without phonons or spin–orbit coupling", "program": "dft", "known_error": "In our tests HSE06 closed several narrow gaps, of up to 0.3 eV, and an optical one of 0.75 eV. A zero can also be false where the real crystal has a lower symmetry."}, "notes": ["The calculation keeps the crystal's symmetry, so it could miss a gap that needs orbitals or charges to order, or atoms to pair."], "caution": "The crystal's structure or ground state is in some doubt; see the notes after the results.", "values": {"band_gap_eV": 0.0, "band_gap_with_spin_orbit_eV": null}, "measured": ["Measured: band gap 0 eV (NiAs type, a metal, no gap)."], "structure": {"cell": {"a": 4.183, "c": 5.739}, "sites": [["Pd", "2a", 0, 0, 0], ["Te", "2c", "1/3", "2/3", 0.25]], "relaxed_in": "r²SCAN", "starting_structure": "a measured one from the Crystallography Open Database"}, "ground_state": {"method": "r²SCAN", "program": "dft", "energy_above_hull_meV_per_atom": 23, "band_gap_eV": 0.0, "band_gap_with_spin_orbit_eV": 0.0, "magnetic_order": "none"}, "notes_on_the_results": {"notes": ["HSE06 with spin–orbit coupling wasn't run, since so plain a metal would have no gap with it either.", "The remaining notes are on the crystal's structure and ground state.", "Learned potentials relaxed some other structures of this formula and put them higher, and DFT didn't calculate them, so one may still be lower."]}, "run_times": {"this_property": ["HSE06 single point with band energies (4 atoms, 245 k-points, bands at 9 k-points): 66 s on 16 vCPUs (AMD EPYC).", "HSE06 single point (4 atoms, 245 k-points): 8 s on 16 vCPUs (AMD EPYC).", "Together these used 20 vCPU-minutes."]}}